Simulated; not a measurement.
{"formula": "Pr2O2Te", "space_group": "I4/mmm", "property": "Bader charges", "method": {"name": "r²SCAN, with Bader's analysis of the density", "program": "our DFT code", "known_error": "In our tests on ten compounds of lanthanides with 4f in the core, our DFT code's charge on the lanthanide was 0.03 to 0.08 e higher than VASP's, and no other element's differed by more."}, "notes": ["A Bader charge is not an oxidation state: in a salt it's usually smaller, and in an alloy it also counts how the atoms share the space.", "Our own script averages the atoms' charges, and gives any maximum of the density on a bond between two like atoms of a non-metal or metalloid to those atoms.", "The values leave out spin–orbit coupling.", "The remaining notes are on the crystal's structure and ground state.", "Pr is calculated as trivalent, with its 4f electrons held in the core, so their moment and levels are left out. Its PAW file is pslibrary's, regenerated with an added f projector that was set by agreement with VASP.", "The gap in r²SCAN is usually too narrow, but the 4f levels that are left out, above all Pr's and Tb's, can really lie inside a wide gap, and make the real one narrower still.", "With spin–orbit coupling a gap in r²SCAN is usually too narrow, so it needn't be nearer the real one than the gap without.", "The ground state's values with spin–orbit coupling are our DFT code's without it, plus the changes that VASP finds in r²SCAN, since our DFT code can't add it with our PAW files that hold 4f electrons in the core."], "caution": "The crystal's structure or ground state is in some doubt; see the notes after the results.", "structure": {"cell": {"a": 4.097, "c": 13.063}, "sites": [["Pr", "4e", 0, 0, 0.3406], ["O", "4d", 0, 0.5, 0.25], ["Te", "2a", 0, 0, 0]], "relaxed_in": "r²SCAN", "starting_structure": "a measured one from the Crystallography Open Database"}, "values": {"mean_charges_e": {"Pr": 2.08, "O": -1.4, "Te": -1.36}, "mean_basin_volumes_Å3": {"Pr": 19.1, "O": 13.9, "Te": 43.6}}, "ground_state": {"method": "r²SCAN", "program": "our DFT code", "energy_above_hull_meV_per_atom": 0, "magnetic_order_without_4f_moments": "none"}, "notes_on_the_results": {"notes": ["The remaining notes are on the crystal's structure and ground state.", "The ground state's band edges weren't searched for again with spin–orbit coupling, so its gap with that may be too wide."]}, "run_times": {"this_property": ["Our DFT code, r²SCAN single point with Bader charges (5 atoms, 400 k-points): 6 s on 4 vCPUs (AMD EPYC)."]}}